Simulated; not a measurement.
{"formula": "EuSe2", "space_group": "I4/mcm", "property": "relaxed structure and ground state", "method": {"name": "r²SCAN+D3", "program": "dft", "in_general": "The crystal is relaxed with density functional theory in a plane-wave PAW code, using r²SCAN+D3, with spin. That is r²SCAN, a meta-GGA functional, with the D3(BJ) correction for dispersion forces. DFT starts from a learned potential's guess (PET-MAD or PET-OMat) where that lies near the starting structure, and from the starting structure too where the guess goes far. A few collinear magnetic orders are tried wherever a moment survives, and the relaxation keeps the starting symmetry unless such an order lowers it. All this is at 0 K, for perfectly ordered crystals, without zero-point energy, spin–orbit coupling or a Hubbard U. D3 adds an attraction between pairs of atoms, whose strength goes by their elements and their numbers of neighbours. It is used with Becke–Johnson damping and without its three-body term. D4 has one, but its pair terms differ too, since they depend on charges and have other fitted numbers. In the binding between layers, chains or molecules, that difference outweighed the triples in about half of 38 crystals that we compared. For some elements the pairs' strength can change abruptly with the number of neighbours, which put steps of up to 75 meV per atom in the energies of their measured crystals as we scaled the cells. Such steps turned up with Cr, Mn, Fe, Co, Ni, Ge, Mo, Tc, Ru, Pd, In, Sn, W, Re, Tl and Pb, though seldom with some of them.", "caveats": ["r²SCAN can make the volume of a compound of divalent Eu 5% too small. It also binds trivalent Eu too weakly, by about 0.6 eV for each Eu atom beyond its usual error, in our test against measurement.", "The ground state's runs didn't search the filling of the open d or f shell, so a state of lower energy, perhaps with a gap, may have been missed."]}, "notes": ["r²SCAN can make the volume of a compound of divalent Eu 5% too small. It also binds trivalent Eu too weakly, by about 0.6 eV for each Eu atom beyond its usual error, in our test against measurement."], "caution": "Some of these results are doubtful; see the notes after them.", "values": {"volume_Å3_per_atom": 25.52, "density_g_per_cm3": 6.72, "formation_energy_eV_per_atom": -1.598, "band_gap_eV": 0.0, "magnetic_order": "ferromagnetic", "net_spin_moment_μB_per_formula_unit": 7.0, "largest_atomic_spin_moment_μB": 6.79}, "structure": {"cell": {"a": 6.338, "c": 7.623}, "sites": [["Eu", "4a", 0, 0, 0.25], ["Se", "8h", 0.1365, 0.6365, 0]], "relaxed_in": "r²SCAN+D3", "starting_structure": "a calculated one from the Alexandria database", "before_relaxation": {"space_group": "I4/mcm", "cell": {"a": 6.371, "c": 7.768}, "sites": [["Eu", "4a", 0, 0, 0.25], ["Se", "8h", 0.1379, 0.6379, 0]]}}, "notes_on_the_results": {"notes": ["Relaxed EuSe₂: space group I4/mcm, 6 atoms in the primitive cell, 25.52 Å³ per atom, 6.72 g/cm³", "Neighbours: Eu has 8 Se at 3.11 Å and 2 Eu at 3.81 Å [EuSe₈ square antiprism]. Se has 1 Se at 2.45 Å and 4 Eu at 3.11 Å.", "Formation energy: −1.598 eV per atom, from distorted bcc Eu (space group Cmme, antiferromagnetic in r²SCAN+D3) and trigonal Se (space group P3_121).", "Magnetism: undecided, since the lowest states are too close to rank with confidence. One has opposed spins and no net moment, and the results here are for another, which is ferromagnetic, with a net moment of 7.00 μB per formula unit (μ₀M = 1.065 T). The pairs that Se bridges at over 140° are Eu–Se–Eu at 5.88 Å (142°). The moments within atomic spheres, whose radii are about 0.4 of each atom's shortest bond and so grow with it, are Eu 6.79 μB.", "This is the lowest state found from seven collinear starts. On the structure relaxed from parallel spins, rougher runs with fewer k-points give the states these energies in meV per Eu, by the share of Eu–Eu pairs that are opposed: parallel, 0; none at 3.81 Å, half at 4.48 Å and half at 5.88 Å, +0.9; none at 3.81 Å, all at 4.48 Å and all at 5.88 Å, +1.4; half at 3.81 Å, half at 4.48 Å and half at 5.88 Å, +2.8. With the full k-points, and relaxed only where that promised a gain, the best other state lies 0.8 meV per Eu higher. The list leaves out further states, from +3.6 up.", "Band gap (r²SCAN+D3): none, as the valence and conduction bands overlap, by at least 0.26 eV. The density of states at the Fermi level, averaged over about 0.1 eV, is 0.15 per eV per atom. Its spin polarisation is 83%, in favour of the majority spin. It is on the verge of being a half-metal, and isn't counted as one: the minority spin has a gap of 0.98 eV, with the Fermi level within 0.05 eV of its upper edge. But r²SCAN puts europium's filled 4f states too high, which often closes a gap, and makes what is said of the two spins unreliable. The electrons here nearly fill whole bands, so the real crystal may well be a semiconductor."], "on_the_method": {"caveats": ["The density of states at the Fermi level, averaged over about 0.1 eV, is 0.15 per eV per atom. Its spin polarisation is 83%, in favour of the majority spin. It is on the verge of being a half-metal, and isn't counted as one: the minority spin has a gap of 0.98 eV, with the Fermi level within 0.05 eV of its upper edge. But r²SCAN puts europium's filled 4f states too high, which often closes a gap, and makes what is said of the two spins unreliable."]}}, "run_times": {"this_calculation": ["The learned potential PET-OMat, first guess at the structure, which DFT may not use (6 atoms): 10 s on 4 vCPUs (AMD EPYC).", "r²SCAN+D3 single point, 9 runs (spin-polarised): from 7 s (6 atoms, 75 k-points) to 31 s (6 atoms, 576 k-points) on 4 vCPUs, summing to 2.2 min.", "r²SCAN+D3 single point, 3 runs (12 atoms, spin-polarised): from 8 s (108 k-points, light settings) to 50 s (288 k-points) on 16 vCPUs, summing to 74 s.", "r²SCAN+D3 relaxation (6 atoms, 7×7×7 k-mesh, spin-polarised, 5 steps): 12 s on 16 vCPUs (Intel Xeon).", "r²SCAN+D3 single point with band energies, 2 runs (6 atoms, 576 k-points, spin-polarised): 13 s (bands at 145 k-points) and 37 s (bands at 425 k-points) on 16 vCPUs (Intel Xeon).", "r²SCAN+D3 single point with band energies, 4 runs (6 atoms, 576 k-points, spin-polarised): from 16 s (bands at 15 k-points) to 19 s (bands at 30 k-points) on 4 vCPUs (AMD EPYC), summing to 70 s.", "s-dftd3, D3 dispersion energies at several volumes (6 atoms): 2 s on 4 vCPUs (AMD EPYC).", "Together these used 51 vCPU-minutes."]}}